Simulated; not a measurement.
{"formula": "ZrFeGe2", "space_group": "P4/nmm", "property": "altermagnetism and spin splitting", "method": {"name": "r²SCAN", "program": "dft", "known_error": "Its classing of a given order agreed with a second analysis for all 137 antiferromagnets in our tests, so it is as sure as the calculated order and structure."}, "notes": ["These values belong to the calculated collinear order, which may well not be the real one, and another order would have others.", "The remaining notes are on the crystal's structure and ground state.", "r²SCAN can give a metal moments that are too large, or that the real one lacks, and can choose the wrong order."], "structure": {"origin_choice": 2, "cell": {"a": 3.73, "c": 9.579}, "sites": [["Zr", "2c", 0.25, 0.25, 0.2699], ["Fe", "2a", 0.75, 0.25, 0], ["Ge", "2b", 0.75, 0.25, 0.5], ["Ge", "2c", 0.25, 0.25, 0.8256]], "relaxed_in": "r²SCAN", "starting_structure": "a calculated one from the Alexandria database"}, "values": {"is_altermagnet": false, "largest_spin_moment_within_a_sphere_μB": 2.89}, "ground_state": {"method": "r²SCAN", "program": "dft", "energy_above_hull_meV_per_atom": 0, "magnetic_order": "antiferromagnetic"}, "notes_on_the_results": {"notes": ["In the calculated order, spins are parallel out to 9.51 Å, and opposed in all of the Fe–Fe pairs at 9.58 Å and in all at 9.94 Å. The real crystal's pattern can be another.", "It isn't an altermagnet, since a translation takes one spin's atoms to the other's, which makes the two spins' bands the same at every k-point. None of the orders that were searched is one."]}}